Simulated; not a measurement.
{"formula": "Cs2AgVS4", "space_group": "Fddd", "property": "an insulator's quasiparticle gap, as photoemission measures it", "method": {"name": "G₀W₀, starting from the crystal as relaxed in r²SCAN+rVV10", "program": "dft", "settings": {"start": "HSE06"}, "as_run": ["G₀W₀ from HSE06, by the DFT code, on the structure that r²SCAN+rVV10 relaxed in the DFT code, with the screening's full dependence on frequency and without spin–orbit coupling or phonons."], "by_quantity": ["band gap, least direct gap: G₀W₀ from HSE06"], "in_general": "One step of many-body perturbation theory corrects a starting functional's band edges for screened exchange and correlation. Excitons, phonons and spin–orbit coupling, which usually lower absorption edges, are left out. Started from r²SCAN it averaged 0.1 eV above 24 simple solids' measured gaps, and started from HSE06 0.3, scattering by 0.2. From r²SCAN, shallow filled d levels left gaps too narrow, by 1.4 eV in CuCl and 0.5 in ZnO, probably partly because our basis is incomplete. The DFT code calculates the quasiparticle levels. Our own scripts extrapolate them in plane waves and k-points, interpolate the corrections onto the crystal's denser bands, and for heavy atoms may estimate spin–orbit coupling from its effect in r²SCAN."}, "notes": ["G₀W₀ from HSE06, by the DFT code, on the structure that r²SCAN+rVV10 relaxed in the DFT code, with the screening's full dependence on frequency and without spin–orbit coupling or phonons."], "caution": "Some of these results are doubtful; see the notes after them.", "structure": {"origin_choice": 2, "cell": {"a": 5.812, "b": 13.916, "c": 23.981}, "sites": [["Cs", "16g", 0.125, 0.125, 0.4448], ["Ag", "8a", 0.125, 0.125, 0.125], ["V", "8b", 0.125, 0.125, 0.625], ["S", "32h", 0.0799, 0.2823, 0.9283]], "relaxed_in": "r²SCAN+rVV10", "starting_structure": "a measured one from the Crystallography Open Database"}, "values": {"band_gap_by_G₀W₀_from_HSE06_in_eV": 3.0, "least_direct_gap_by_G₀W₀_from_HSE06_in_eV": 3.21, "excess_of_the_least_direct_gap_over_the_band_gap_by_G₀W₀_from_HSE06_in_eV": 0.21}, "notes_on_the_results": {"notes": ["Band gap by G₀W₀: 3.00 eV, indirect, from a point near k = (0.52, 0, 0.05) to Γ. The least direct gap is 3.21 eV, at a point near k = (0.48, 0.03, 0.02). Here k is in the reciprocal axes of the conventional cell.", "In HSE06, G₀W₀'s two edge states lie 2.41 eV apart. With bare exact exchange in place of HSE06's exchange and correlation they would lie 10.5 eV apart, so screening takes back 7.5 eV. The quasiparticles' weights Z are 0.78 at the top and 0.74 at the bottom.", "Convergence: 15 k-points, with the screening and the empty bands cut off at 100 eV, give an unconverged 3.31 eV. Extrapolating the mesh, from 5 and 15 points, changes that by −0.01 eV. Extrapolating the basis, by runs with harder PAW files and cutoffs of up to 260 eV on a coarser mesh, from r²SCAN, and by a remainder that is fitted to higher cutoffs in small cells, changes it by −0.29 eV. An edge lies between the mesh's points, where the correction is interpolated. The numerical error is about ±0.08 eV, mostly from the basis."], "on_the_method": {"caveats": ["An edge lies between the mesh's points, where the correction is interpolated. The numerical error is about ±0.08 eV, mostly from the basis."], "uncertainty_of_the_calculation": {"band gap": "0.08 eV"}}}, "run_times": {"this_calculation": ["G₀W₀@HSE06 quasiparticle energies with their ground state (16 atoms, 5 k-points, 1,175 bands, 100 eV screening cutoff): 74 s on 4 vCPUs (AMD EPYC).", "G₀W₀@HSE06 quasiparticle energies with their ground state (16 atoms, 15 k-points, 1,175 bands, 100 eV screening cutoff): 63 s on 16 vCPUs (AMD EPYC).", "G₀W₀@r²SCAN quasiparticle energies with their ground state, 2 runs (16 atoms, 3 k-points): 23 s (1,175 bands, 100 eV screening cutoff) and 73 s (1,259 bands, 105 eV screening cutoff) on 4 vCPUs (AMD EPYC).", "G₀W₀@r²SCAN quasiparticle energies with their ground state (16 atoms, 3 k-points, 2,408 bands, 165 eV screening cutoff): 60 s on 16 vCPUs (AMD EPYC).", "G₀W₀@r²SCAN quasiparticle energies with their ground state (16 atoms, 3 k-points, 4,690 bands, 260 eV screening cutoff): 94 s on 60 vCPUs (AMD EPYC).", "r²SCAN+rVV10 single point with band energies (16 atoms, 20 k-points, bands at 4 k-points): 14 s on 4 vCPUs (AMD EPYC).", "r²SCAN single point, 2 runs (16 atoms): 9 s (20 k-points) and 34 s (80 k-points) on 4 vCPUs (AMD EPYC).", "r²SCAN single point with band energies, 3 runs (16 atoms, 20 k-points): from 6 s (bands at 29 k-points) to 7 s (bands at 60 k-points) on 16 vCPUs (AMD EPYC), summing to 20 s.", "r²SCAN single point with band energies (16 atoms, 20 k-points, bands at 3 k-points): 16 s on 4 vCPUs (AMD EPYC).", "r²SCAN+SOC single point with band energies (16 atoms, 20 k-points, with a search for the band edges over many further k-points): 17 s on 16 vCPUs (AMD EPYC).", "Together these used 2.5 vCPU-hours."]}}